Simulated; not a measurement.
{"formula": "Tl2Cd(CO3)2", "space_group": "R-3m", "property": "relaxed structure and formation energy", "method": {"name": "r²SCAN+rVV10", "program": "our DFT code", "known_error": "On layered crystals in our tests, it missed measured formation enthalpies by 0.08 eV per atom and volumes by 1.9% on average. Its competing phases and elements may have used any of our builds. Put on one zero, their energies agreed within 0.13 meV per atom in nine of ten, but about one magnetic run in fifty ended in another state."}, "notes": ["The values with spin–orbit coupling rest on a further run, with no atom moved. All the others leave it out. In our tests on six compounds, our DFT code and VASP differed by 0.01 eV per atom on average in the coupling's effect on the formation energy.", "The hull is built from a list of measured and predicted phases of these elements, in the same method. Most of those were relaxed by a learned potential and then loosely by DFT, which in a few left the potential's cell as it was.", "Without spin–orbit coupling, which lowers free atoms of Tl, Pb, Bi and Po, the cohesive energy is too high.", "The formation energy is relative to hcp Tl, hcp Cd, graphite and O₂ molecules.", "Our list of phases has no other structure of this formula, so none was compared.", "The gap in r²SCAN+rVV10 is typically 20 to 30% too narrow, by our tests."], "structure": {"cell": {"a": 5.354, "c": 18.964}, "sites": [["Tl", "6c", 0, 0, 0.2096], ["Cd", "3a", 0, 0, 0], ["C", "6c", 0, 0, 0.4041], ["O", "18h", 0.1388, 0.8612, 0.5941]], "relaxed_in": "r²SCAN+rVV10", "before_relaxation": {"source": "a calculated one from the Alexandria database", "space_group": "R-3m", "cell": {"a": 5.372, "c": 21.158}, "sites": [["Tl", "6c", 0, 0, 0.2142], ["Cd", "3a", 0, 0, 0], ["C", "6c", 0, 0, 0.4], ["O", "18h", 0.1398, 0.8602, 0.5981]]}}, "values": {"formation_energy_eV_per_atom": -1.353, "energy_above_hull_meV_per_atom": 28, "cohesive_energy_eV_per_atom": 4.86, "band_gap_eV": 3.56, "gap_is_direct": true, "least_direct_gap_eV": 3.56, "density_g_per_cm3": 6.78, "volume_Å3_per_atom": 14.27, "magnetic_order": "none", "formation_energy_with_spin_orbit_eV_per_atom": -1.319, "band_gap_with_spin_orbit_eV": 3.5, "least_direct_gap_with_spin_orbit_eV": 3.5, "dimensions_of_bonding": 3, "is_polar": false, "nearest_neighbours_Å": {"C–O": 1.29, "Cd–O": 2.27, "Tl–O": 2.86}, "neighbours": {"Tl": "9 O (6 at 2.86 and 3 at 3.16 Å) and 3 Tl at 3.49 Å", "Cd": "6 O at 2.27 Å [CdO₆ octahedron]", "C": "3 O at 1.29 Å", "O": "1 C at 1.29 Å, 1 Cd at 2.27 Å (C–O–Cd 141°) and 3 Tl (2 at 2.86 and 1 at 3.16 Å)"}, "shortest_distances_of_other_pairs_Å": {"Tl–C": 3.25, "Tl–Cd": 3.88}, "lowest_mixture_of_other_formulas": [{"formula": "Tl2CO3", "space_group": "C2/m", "share_of_atoms": 0.545, "formation_energy_eV_per_atom": -1.243, "structure_is_from": "the Materials Project"}, {"formula": "CdCO3", "space_group": "R-3c", "share_of_atoms": 0.455, "formation_energy_eV_per_atom": -1.547, "structure_is_from": "the Materials Project"}], "energy_above_that_mixture_meV_per_atom": 28}, "notes_on_the_results": {"notes": ["DFT reaches this structure both by itself and after a learned potential has taken the relaxation's first steps. No distortion of lower symmetry was looked for, except any that an order of spins or orbitals brings, so the crystal may be unstable against one.", "Through its 9 O, Tl shares faces with 3 Tl and 1 Cd, edges with 3 Cd and 3 C, and corners with 6 Tl and 3 C. Through its 6 O, Cd shares faces with 2 Tl, edges with 6 Tl, and corners with 6 C. Through its 3 O, C shares edges with 3 Tl, and corners with 3 Tl and 3 Cd.", "The crystal's strongest bonds, judged by their lengths, formed layers before its relaxation, and now form a three-dimensional network. A bond that joins them, Tl–O, has shortened from 3.57 to 3.16 Å.", "No moments survive from a start with parallel spins.", "The band gap is direct, at Γ."]}, "run_times": {"relaxation_and_ground_state": ["The learned potential PET-MAD, first guess at the structure, which DFT may not use (11 atoms): 13 s on 4 vCPUs (AMD EPYC).", "Our DFT code, r²SCAN+rVV10 single point, 3 runs (11 atoms): from 5 s (108 k-points, spin-polarised) to 6 s (50 k-points) on 4 vCPUs, summing to 16 s.", "Our DFT code, r²SCAN+rVV10 relaxation, 3 runs (11 atoms): from 8 s (50 k-points, 2 steps) to 14 s (49 k-points, 8 steps) on 4 vCPUs (Intel Xeon), summing to 33 s.", "Our DFT code, r²SCAN+rVV10 relaxation (11 atoms, 245 k-points, 2 steps): 7 s on 16 vCPUs (Intel Xeon).", "Our DFT code, r²SCAN+rVV10 single point with band energies, 2 runs (11 atoms, 108 k-points): 4 s (bands at 3 k-points) and 10 s (bands at 50 k-points) on 4 vCPUs (Intel Xeon).", "Our DFT code, r²SCAN+rVV10+SOC single point with band energies (11 atoms, 50 k-points, bands at 8 k-points): 5 s on 16 vCPUs (Intel Xeon).", "Together these used 8.3 vCPU-minutes."]}}